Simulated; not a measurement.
{"series": "Si3H8* → SiH3SiH2SiH2* + H* on NbSi₂(10-12)", "what_changes": "the layer that covers the face", "about": "These values are gathered from the members' own records, and the series may have further members that aren't given here. A pair of members is compared in the methods that have both. The methods disagree on it if two put it in opposite orders, each by more than any stated margin, and it's otherwise too close to tell if one is within that margin. Signs are counted likewise. A percentage is null where the mean size is within the margin. Agreement between methods doesn't show that they're right.", "quantities": [{"quantity": "the top above the free molecule, in eV", "methods_and_checks": ["Plane-wave PAW DFT. rev-vdW-DF2 made the structures and vibrations, from starts that learned potentials proposed, and r²SCAN+rVV10, optB88-vdW and RPBE are single points on those structures. optB88-vdW is close kin to rev-vdW-DF2, so their agreement shows little. RPBE has no dispersion, so it binds large fragments too weakly, to the slab and to each other. A star marks what is adsorbed. Energies are electronic, with no zero-point energy unless they say so. PET-MAD ran with D3 dispersion. A covered cell keeps its whole layer, and no barrier to getting through that is counted. Against 15 barriers of small molecules on Ru, Rh, Ir and NiAl, derived from measurements (three are those of functionals that match molecular beams, one of them RPBE), the mean absolute error was 0.41 eV (46% of the mean size) in rev-vdW-DF2, 0.50 (55%) in r²SCAN+rVV10, 0.35 (39%) in optB88-vdW and 0.16 (18%) in RPBE. On average rev-vdW-DF2 put the 7 from the gas 0.56 eV (77%) too low, the 5 splittings on the surface 0.29 eV (31%) too low and the 3 recombinations 0.28 eV (22%) too high. In rev-vdW-DF2, 29 differences between them of over 0.2 eV (0.87 on average) were 58% off, and 86% had the right sign. So rev-vdW-DF2 missed our pass mark (0.2 eV and 25%, with differences under 50% off and 85% right in sign). RPBE met it. Trends between faces are barely tested. No measured case had a halogen, a precursor or a large ligand, or was on Mo or a silicide. That check is of clean faces. Among spectators only two values were checked, water's binding among O on Ru and CO's barrier to burning among O on Rh (with 0.44 of a layer, against the measured 0.5), and the mean absolute error was 0.18 eV (20% of the mean size) in rev-vdW-DF2, 0.33 (37%) in r²SCAN+rVV10, 0.18 (21%) in optB88-vdW and 0.27 (30%) in RPBE. These are too few for a pass."], "members": [{"member": "none", "rev-vdW-DF2": -1.5, "r²SCAN+rVV10": -1.55, "optB88-vdW": -1.07, "RPBE": -0.12}, {"member": "N(CH3)2*, 6 in the cell, or 3.9 a nm²", "note": "Its own record lists doubts. ", "rev-vdW-DF2": -0.42, "r²SCAN+rVV10": -0.52, "optB88-vdW": -0.14, "RPBE": 1.47}, {"member": "I*, 8 in the cell, or 5.2 a nm²", "note": "On the lowest proposed path DFT found no saddle, and its start relaxed straight to the products. Its own record lists doubts. ", "rev-vdW-DF2": -0.46, "r²SCAN+rVV10": -0.49, "optB88-vdW": -0.46, "RPBE": 0.64}, {"member": "Br*, 10 in the cell, or 6.5 a nm²", "note": "On the lowest proposed path DFT found no saddle, and its start relaxed straight to the products. Its own record lists doubts. ", "rev-vdW-DF2": -0.01, "r²SCAN+rVV10": 0.1, "optB88-vdW": 0.13, "RPBE": 1.35}, {"member": "CH3*, 12 in the cell, or 7.8 a nm²", "note": "Its own record lists doubts.", "rev-vdW-DF2": -0.43, "r²SCAN+rVV10": -0.41, "optB88-vdW": -0.32, "RPBE": 0.96}, {"member": "CH3O*, 12 in the cell, or 7.8 a nm²", "note": "Its own record lists doubts. ", "optB88-vdW": 1.4, "RPBE": 2.99}, {"member": "Cl*, 14 in the cell, or 9.1 a nm²", "note": "On the lowest proposed path DFT found no saddle, and its start relaxed straight to the products. Its own record lists doubts. ", "rev-vdW-DF2": 0.17, "r²SCAN+rVV10": 0.19, "optB88-vdW": 0.35, "RPBE": 1.91}, {"member": "Si*, 21 in the cell, or 13.7 a nm²", "note": "Its own record lists doubts. ", "rev-vdW-DF2": 0.1, "r²SCAN+rVV10": 0.03, "optB88-vdW": 0.05, "RPBE": 1.13}, {"member": "F*, 25 in the cell, or 16.3 a nm²", "note": "Its own record lists doubts. ", "r²SCAN+rVV10": 1.65, "optB88-vdW": 1.48, "RPBE": 3.06}, {"member": "Nb*, 26 in the cell, or 16.9 a nm²", "note": "On the lowest proposed path DFT found no saddle, and its start relaxed straight to the products. Its own record lists doubts.", "rev-vdW-DF2": -2.44, "r²SCAN+rVV10": -2.76, "optB88-vdW": -2.38, "RPBE": -1.44}]}]}